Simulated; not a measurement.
{"formula": "SnS", "space_group": "Cmcm", "property": "point defect", "of": {"defect": "F on S's site"}, "method": {"name": "HSE06 supercell at one k-point, with the atoms held where r²SCAN+rVV10 left them after a search in PBEsol, and corrected for its size", "program": "VASP 6.6.1, with our DFT code for the band gap and the permittivities, and pydefect 0.10.1 for the correction", "known_error": "Twenty donors' levels were 0.13 eV from measured ones on average, but the eight deeper than 0.1 eV were 0.3 off and the worst 1.2."}, "notes": ["Charges from +1 to −1 were calculated, in a supercell of 48 atoms whose images lie 11.6 Å apart. There, at one mean-value k-point, away from Γ, VASP relaxed nine defect structures with PBEsol, and then, with r²SCAN+rVV10, the best at each charge that the defect held. A relaxation stops, often at its first step in the second functional, once it is predicted to gain under 4 meV more in the first or 8 meV in the second, and that gain is counted. One that runs out of steps may have up to 50 meV left. The size correction (after Kumagai and Oba) uses a static permittivity taken as 20 to over 200 by axis. In our DFT code's perturbation theory with r²SCAN a polar vibration is imaginary, at 97i cm⁻¹, so the crystal has no static permittivity of its own, and that vibration is taken as real and very soft.", "Only the nearest neighbours are listed, so longer bonds may be left out.", "A shallow level's depth isn't the hybrid's own, since the model takes its mass and permittivity from the study in r²SCAN.", "The remaining notes are on the crystal's structure and ground state.", "A real form can lie above another if it is made at high pressure or temperature. DFT can also misrank two forms, as r²SCAN puts rutile above anatase, and hcp Co above bcc."], "caution": "Some of these results are doubtful; see the notes after them.", "structure": {"cell": {"a": 4.062, "b": 11.565, "c": 4.063}, "sites": [["Sn", "4c", 0, 0.1251, 0.25], ["S", "4c", 0, 0.3476, 0.25]], "relaxed_in": "r²SCAN+rVV10", "starting_structure": "a measured one from the Crystallography Open Database"}, "values": {"host_band_gap_eV": 0.57, "stable_charges": [1, 0], "transition_levels": [{"charges": "+1/0", "above_valence_band_eV": 0.57, "below_conduction_band_eV": 0.0, "kind": "shallow donor"}]}, "ground_state": {"method": "r²SCAN+rVV10", "program": "our DFT code", "energy_above_hull_meV_per_atom": 23, "magnetic_order": "none"}, "notes_on_the_results": {"notes": ["By its imaginary polar vibration the perfect crystal would distort at 0 K, and these numbers are for the undistorted form.", "VASP then ran HSE06 on three of the defect's structures and on the perfect cell, with the atoms held. Those are the states that were stable in r²SCAN or might become so, and the hybrid hasn't tested any other charge. The valence-band top is the perfect cell's highest level, moved by r²SCAN's step from its k-point to the true top, and the gap of 0.6 eV is HSE06's by our DFT code. These values leave out spin–orbit coupling, which narrows the ground state's gap by 0.02 eV.", "As the Fermi level rises through the gap, the defect's charge goes from +1 to 0. (+1/0) is shallow: no deeper state of its electron was found, and a hydrogen-like model with a calculated band mass of 0.22 free-electron masses binds it by under 0.01 eV. No negative state was found to be stable in the gap (though the crossing (+1/−1) lies only 0.22 eV inside the conduction band).", "Counting from the valence-band top, the study from r²SCAN+rVV10's energies, in the same gap, has (+1/0) shallow, under 0.01 eV from the conduction-band bottom by a hydrogen-like model.", "At a charge of +1, it has 3 Sn at 2.12 to 2.73 Å, where S had 5 Sn at 2.57 to 2.89 Å (of which 2 Sn are now 3.48 to 3.52 Å away), and lies 0.6 Å off the site.", "In HSE06 some of the charge is in a band at a charge of 0, so that state is left out.", "These further numbers aren't settled. A state at a charge of 0 isn't counted, since some of the charge is in a band. If it is counted, then by HSE06's own states, at +1, 0 and −1, (+1/0) lies 0.55 eV inside the conduction band. The energy of so spread an electron depends on the cell. At its one k-point, the perfect crystal's lowest empty level lies 0.74 eV above the conduction-band bottom, and the electron gains up to 0.11 eV by exchange with itself.", "The remaining notes are on the crystal's structure and ground state.", "The crystal lies 23 meV per atom above another structure of this formula, a measured one (COD 8104281) in space group Pnma.", "In r²SCAN+rVV10, a gap as narrow as this crystal's is often half the real one, or less."]}, "run_times": {"this_property": ["Our DFT code, r²SCAN single point, 2 runs (4 atoms): 4 s (120 k-points) and 5 s (400 k-points) on 4 vCPUs.", "Our DFT code, r²SCAN single point with band energies, 5 runs (4 atoms): from 3 s (240 k-points, bands at 10 k-points) to 15 s (240 k-points, bands at 239 k-points) on 4 vCPUs, summing to 32 s.", "Our DFT code, HSE06 single point with band energies (4 atoms, 300 k-points, bands at 5 k-points): 73 s on 16 vCPUs (AMD EPYC).", "Our DFT code, r²SCAN DFPT Γ-point phonons, permittivity and Born charges with their ground state (4 atoms, 240 k-points, 750-point k-mesh for the density and further k-points of its own for the field's response): 39 s on 16 vCPUs (AMD EPYC).", "pydefect, finite-size charge corrections, 10 runs: 2 to 3 s each on 4 vCPUs, summing to 21 s.", "Its runs, timed or not, include those on the perfect crystal, and the semilocal search for the defect's structures."]}}